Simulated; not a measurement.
{"formula": "Cs2PoCl6", "space_group": "Fm-3m", "property": "relaxed structure and formation energy", "method": {"name": "r²SCAN+rVV10", "program": "our DFT code", "known_error": "On compounds with a large volume per atom in our tests, it missed measured formation enthalpies by 0.06 eV per atom and volumes by 1.7% on average."}, "notes": ["A learned potential took the relaxation's first steps, and DFT finished it. No distortion of lower symmetry was looked for, except any that an order of spins or orbitals brings, so the crystal may be unstable against one.", "The values with spin–orbit coupling rest on a further run, with no atom moved. All the others leave it out. In our tests on six compounds, our DFT code and VASP differed by 0.01 eV per atom on average in the coupling's effect on the formation energy.", "The hull is built from a list of measured and predicted phases of these elements, in the same method. Most of those were relaxed by a learned potential and then loosely by DFT, which in a few left the potential's cell as it was.", "Without spin–orbit coupling, which lowers free atoms of Tl, Pb, Bi and Po, the cohesive energy is too high.", "The density takes Po's mass number as 209.", "The formation energy is relative to bcc Cs, simple cubic Po and Cl₂ molecules.", "Nearly all the compounds of Po from which the hull is built are copies of like elements' compounds, so a missing competing phase is likelier than usual.", "Polonium has no stable isotope, so this crystal is radioactive.", "Without spin–orbit coupling, the gap in r²SCAN+rVV10 of a compound of Pb, Bi or Po can be far wider than the real one, as it is in PbTe and Bi₂Te₃.", "With spin–orbit coupling a gap in r²SCAN+rVV10 is usually too narrow, so it needn't be nearer the real one than the gap without."], "structure": {"cell": {"a": 10.457}, "sites": [["Cs", "8c", 0.25, 0.25, 0.25], ["Po", "4a", 0, 0, 0], ["Cl", "24e", 0.2493, 0, 0]], "relaxed_in": "r²SCAN+rVV10", "before_relaxation": {"source": "a calculated one, made by putting other elements into a structure from the Materials Project or the Crystallography Open Database, with its cell estimated from like compounds, by learned potentials and a fit to DFT's volumes", "space_group": "Fm-3m", "cell": {"a": 10.6}, "sites": [["Cs", "8c", 0.25, 0.25, 0.25], ["Po", "4a", 0, 0, 0], ["Cl", "24e", 0.246, 0, 0]]}}, "values": {"formation_energy_eV_per_atom": -1.702, "energy_above_hull_meV_per_atom": 0, "cohesive_energy_eV_per_atom": 3.02, "band_gap_eV": 3.51, "gap_is_direct": false, "least_direct_gap_eV": 3.73, "density_g_per_cm3": 3.99, "volume_Å3_per_atom": 31.77, "magnetic_order": "none", "formation_energy_with_spin_orbit_eV_per_atom": -1.639, "band_gap_with_spin_orbit_eV": 2.47, "least_direct_gap_with_spin_orbit_eV": 2.81, "dimensions_of_bonding": 3, "is_polar": false, "nearest_neighbours_Å": {"Po–Cl": 2.61, "Cs–Cl": 3.7}, "neighbours": {"Cs": "12 Cl at 3.70 Å [CsCl₁₂ cuboctahedron]", "Po": "6 Cl at 2.61 Å [PoCl₆ octahedron]", "Cl": "1 Po at 2.61 Å and 4 Cs at 3.70 Å"}, "lowest_mixture_of_other_formulas": [{"formula": "Cs3PoCl7", "space_group": "P4/mbm", "share_of_atoms": 0.815, "formation_energy_eV_per_atom": -1.772, "structure_is_by_analogy": true}, {"formula": "PoCl4", "space_group": "C2/c", "share_of_atoms": 0.185, "formation_energy_eV_per_atom": -0.914, "structure_is_by_analogy": true}], "energy_above_that_mixture_meV_per_atom": -89}, "measured": ["Measured: density 3.82 g/cm³ (face-centered cubic)."], "notes_on_the_results": {"notes": ["Another structure of this formula, one built by analogy with a form of Cs₂CeCl₆, in space group P-3m1, lies 9 meV per atom above the crystal.", "The relaxed crystal is itself among the listed phases, one built by analogy with a form of Cs₂TeCl₆.", "No moments survive from a start with parallel spins.", "The band gap is indirect, from W to L. The least direct gap lies at L."]}, "run_times": {"relaxation_and_ground_state": ["Our DFT code, r²SCAN+rVV10 single point, 3 runs (9 atoms): from 15 s (5×5×5 k-mesh) to 33 s (3×3×3 k-mesh, spin-polarised) on 4 vCPUs (Intel Xeon), summing to 66 s.", "Our DFT code, r²SCAN+rVV10 relaxation (9 atoms, 3×3×3 k-mesh, 6 steps): 58 s on 4 vCPUs (Intel Xeon).", "Our DFT code, r²SCAN+rVV10 single point with band energies, 2 runs (9 atoms, 3×3×3 k-mesh): 15 s (bands at 13 k-points) and 18 s (bands at 22 k-points) on 4 vCPUs (Intel Xeon).", "Our DFT code, r²SCAN+rVV10+SOC single point with band energies, 2 runs (9 atoms, 3×3×3 k-mesh): 36 s (bands at 10 k-points) and 62 s (with a search for the band edges over many further k-points) on 16 vCPUs (Intel Xeon).", "Together these used 37 vCPU-minutes."]}}